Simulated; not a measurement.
{"formula": "CrAuSn4", "space_group": "P4/mcc", "property": "relaxed structure and formation energy", "method": {"name": "r²SCAN", "program": "dft", "known_error": "On magnetic metals in our tests, it missed measured formation enthalpies by 0.08 eV per atom and volumes by 2% on average. Its competing phases and elements may have used any of our builds. Put on one zero, their energies agreed within 0.13 meV per atom in nine of ten, but about one magnetic run in fifty ended in another state."}, "notes": ["A learned potential took the relaxation's first steps, and DFT finished it. No distortion of lower symmetry was looked for, except any that an order of spins or orbitals brings, so the crystal may be unstable against one.", "The values with spin–orbit coupling rest on a further run, with no atom moved and the spins started along c. All the others leave it out.", "The hull is built from a list of measured and predicted phases of these elements, in the same method. Most of those were relaxed by a learned potential and then loosely by DFT, which in a few left the potential's cell as it was.", "In our tests the cohesive energies of 22 transition metals missed by 0.4 eV per atom on average, and a compound carries its elements' errors in proportion.", "The states at the Fermi level are averaged over about 0.1 eV.", "Our list of phases has no other structure of this formula, so none was compared.", "The relaxed crystal is itself among the listed phases, one from the Materials Project.", "r²SCAN puts the magnetic metals Cr, Fe and Co too low in energy beside many of their compounds, so one that has been made can seem unstable, most of all where that element is among its competing phases. In our tests, the formation energies of CoSb, Co₂P, Zr₂Co, HfCo₂, FeGe, FeSi and Cr₃Si lay about 0.1 to 0.2 eV per atom above measured ones, but those of Pt's alloys with Cr or Fe (CrPt₃, FePt, FePt₃ and Fe₃Pt) lay about as far below. r²SCAN puts grey tin, the reference for Sn, about 0.1 eV per atom too far below white tin, the metal (against the real difference in Mehl et al., arXiv:2010.07168). So a metal's formation energy can be about 0.1 eV too high for each Sn atom, as our fit to measured intermetallics also finds, with a wide scatter. That changes its energy above the hull only where elemental Sn is a competing phase.", "r²SCAN can give a metal moments that are too large, or that the real one lacks, and can choose the wrong order."], "structure": {"cell": {"a": 6.874, "c": 5.74}, "sites": [["Cr", "2a", 0, 0, 0.25], ["Au", "2d", 0.5, 0.5, 0], ["Sn", "8m", 0.1358, 0.3286, 0]], "relaxed_in": "r²SCAN", "before_relaxation": {"source": "a calculated one from the Alexandria database", "space_group": "P4/mcc", "cell": {"a": 6.861, "c": 5.605}, "sites": [["Cr", "2a", 0, 0, 0.25], ["Au", "2d", 0.5, 0.5, 0], ["Sn", "8m", 0.1314, 0.3212, 0]]}}, "values": {"formation_energy_eV_per_atom": 0.04, "energy_above_hull_meV_per_atom": 89, "cohesive_energy_eV_per_atom": 3.29, "band_gap_eV": 0.0, "states_at_fermi_level_per_eV_per_atom": 0.39, "unenhanced_sommerfeld_coefficient_mJ_per_K2_per_mol_of_atoms": 0.93, "density_g_per_cm3": 8.86, "volume_Å3_per_atom": 22.6, "magnetic_order": "antiferromagnetic", "kind_of_order_is_decided_in_this_method": true, "net_moment_μB_per_formula_unit": 0.0, "formation_energy_with_spin_orbit_eV_per_atom": 0.04, "band_gap_with_spin_orbit_eV": 0.0, "states_at_fermi_level_with_spin_orbit_per_eV_per_atom": 0.4, "dimensions_of_bonding": 3, "is_polar": false, "nearest_neighbours_Å": {"Au–Sn": 2.77, "Cr–Sn": 2.83}, "neighbours": {"Cr": "8 Sn at 2.83 Å and 2 Cr at 2.87 Å", "Au": "4 Sn at 2.77 Å and 2 Au at 2.87 Å", "Sn": "1 Au at 2.77 Å, 2 Cr at 2.83 Å and 7 Sn (1 at 3.01 and 6 at 3.42 to 3.46 Å)"}, "lowest_mixture_of_other_formulas": [{"formula": "Sn", "share_of_atoms": 0.667}, {"formula": "CrAu", "space_group": "P4/mmm", "share_of_atoms": 0.333, "formation_energy_eV_per_atom": -0.147, "structure_is_by_analogy": true}], "energy_above_that_mixture_meV_per_atom": 89}, "notes_on_the_results": {"notes": ["The formation energy is relative to antiferromagnetic bcc Cr, fcc Au and grey Sn."]}, "run_times": {"relaxation_and_ground_state": ["The learned potential PET-OMat, first guess at the structure, which DFT may not use (12 atoms): 10 s on 4 vCPUs (AMD EPYC).", "r²SCAN single point, 5 runs (12 atoms): from 8 s (150 k-points, light settings) to 20 s (150 k-points, spin-polarised, light settings) on 4 vCPUs (AMD EPYC), summing to 74 s.", "r²SCAN single point, 9 runs (spin-polarised): from 13 s to 23 s (both of those: 24 atoms, 64 k-points, light settings) on 16 vCPUs (AMD EPYC), summing to 2.8 min.", "r²SCAN relaxation, 4 runs (spin-polarised): from 21 s (12 atoms, 144 k-points, 6 steps) to 54 s (24 atoms, 80 k-points, 5 steps) on 16 vCPUs (AMD EPYC), summing to 2.4 min.", "r²SCAN single point with band energies (12 atoms, 300 k-points, bands at 90 k-points, spin-polarised): 40 s on 16 vCPUs (AMD EPYC).", "r²SCAN single point with density of states (12 atoms, 5×5×5 k-mesh, 10×10×10 k-mesh for the density of states, spin-polarised): 28 s on 16 vCPUs (AMD EPYC).", "r²SCAN+SOC single point with density of states (12 atoms, 5×5×5 k-mesh, 10×10×10 k-mesh for the density of states): 88 s on 16 vCPUs (AMD EPYC).", "Together these used 2.2 vCPU-hours."]}}